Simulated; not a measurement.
{"formula": "KAlH4", "space_group": "Pnma", "property": "orbital make-up of the electronic states", "method": {"name": "r²SCAN, with Löwdin's projections of the states", "program": "our DFT code", "known_error": "In our tests on 61 crystals, our DFT code and VASP agreed within 0.05 eV on a centre and 1 point on a share nine times in ten, but another choice of orbitals often changes a share by 10 to 60% of itself, and typically moves a centre by 0.1 eV, or by 0.3 for an early metal's d and 0.7 for a metal's p."}, "notes": ["Our DFT code projects the states on free atoms' orbitals, made orthogonal by Löwdin's method, and our own script averages over energy, so counts and shares are approximate.", "A shell's centre is the mean energy of the middle 80% of its filled states, over all its element's atoms, and its marks are the means around their 10% and 90% points. Its count includes its share of the bonds, so a formally empty shell has one too.", "Energies are from the valence-band top, and states are counted down to −12 eV, or −17 for K 3p and Al 3p. A shell may have gaps between its marks, so its centre is a mean and needn't be a level. Weight in a distant band can pull a mark far out, and the centre too.", "The shares of the highest filled and the lowest empty state are means over any states that are degenerate with them. Those within 0.3 eV can differ, since a flatter band nearby can outweigh that state.", "The rest of the states lies in shells that aren't named, such as most elements' outer s, or in no orbital, as between the atoms. Most metals' empty p shells aren't projected on, so their neighbours' counts and shares take in part of that weight.", "The remaining notes are on the crystal's structure and ground state.", "The gap in r²SCAN is typically 20 to 30% too narrow, by our tests."], "values": {"filled_shells": {"K 3p": {"electrons_per_atom": 6.0, "centre_eV": -11.66, "lower_mark_eV": -11.7, "upper_mark_eV": -11.6}, "Al 3p": {"electrons_per_atom": 1.9, "centre_eV": -0.76, "lower_mark_eV": -1.6, "upper_mark_eV": -0.2}, "H 1s": {"electrons_per_atom": 1.3, "centre_eV": -1.19, "lower_mark_eV": -4.1, "upper_mark_eV": -0.2}}, "shares_within_0.3_eV_of_the_valence_band_top_percent": {"H 1s": 72, "Al 3p": 27, "the rest": 2}, "shares_within_0.3_eV_of_the_conduction_band_bottom_percent": {"Al 3p": 47, "H 1s": 21, "the rest": 32}, "shares_of_the_highest_filled_state_percent": {"H 1s": 76, "Al 3p": 23, "the rest": 1}, "shares_of_the_lowest_empty_state_percent": {"Al 3p": 53, "H 1s": 20, "the rest": 27}}, "structure": {"cell": {"a": 8.788, "b": 5.701, "c": 7.268}, "sites": [["K", "4c", 0.1769, 0.25, 0.1636], ["Al", "4c", 0.0687, 0.25, 0.6811], ["H", "4c", 0.2129, 0.25, 0.5417], ["H", "4c", 0.4076, 0.25, 0.9272], ["H", "8d", 0.0802, 0.0198, 0.8127]], "relaxed_in": "r²SCAN", "starting_structure": "a calculated one from the Materials Project"}, "ground_state": {"method": "r²SCAN", "program": "our DFT code", "energy_above_hull_meV_per_atom": 0, "magnetic_order": "none"}, "notes_on_the_results": {"notes": ["The highest energy at which K 3p holds most of the states is −11.60 eV, and the next band begins 6.65 eV above that."]}, "run_times": {"this_property": ["Our DFT code, r²SCAN single point with density of states (24 atoms, 60 k-points, 560-point k-mesh for the density of states): 18 s on 16 vCPUs (AMD EPYC)."]}}